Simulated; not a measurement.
{"formula": "CaAl2Si2O8", "space_group": "P-1", "property": "point defect", "of": {"defect": "Al on Si's site", "site": ["Si", "2i", 0.4044, 0.7607, 0.4459]}, "method": {"name": "r²SCAN supercell at one k-point, searched from several starting structures in PBEsol, relaxed in VASP, given its energies by single points in our DFT code, corrected for its size, and set against HSE06's band edges", "program": "VASP 6.6.1 for the supercells' structures, with our DFT code for their energies, our DFT code for the band edges and the permittivity, and pydefect 0.10.1 for the correction", "known_error": "This sort of defect wasn't checked systematically, but donors' levels deeper than 0.1 eV were 0.4 eV from measured ones on average, and anion vacancies' 0.6 eV; formation energies were 0.5 eV off for Schottky and Frenkel pairs, nearly all in halides, and a like calculation of neutral oxygen vacancies was 0.8 eV off. All those tests but the oxygen vacancies' had VASP's energies for the supercells, and not our DFT code's. The cells weren't relaxed again in our DFT code, which would usually change the energies only slightly. A capture's relaxation and emission peak are more sensitive to that."}, "notes": ["The remaining notes are on the crystal's structure and ground state.", "The gap in r²SCAN is typically 20 to 30% too narrow, by our tests."], "caution": "Some of these results are doubtful; see the notes after them.", "structure": {"cell": {"a": 8.149, "b": 8.765, "c": 9.474, "alpha": 89.68, "beta": 82.3, "gamma": 84.89}, "sites": [["Ca", "2i", 0.1892, 0.0816, 0.0767], ["Ca", "2i", 0.2677, 0.4224, 0.5], ["Al", "2i", 0.0238, 0.7778, 0.555], ["Al", "2i", 0.1114, 0.7278, 0.0475], ["Al", "2i", 0.3802, 0.4324, 0.8101], ["Al", "2i", 0.4997, 0.0598, 0.3112], ["Si", "2i", 0.0016, 0.4458, 0.2061], ["Si", "2i", 0.1064, 0.07, 0.706], ["Si", "2i", 0.4044, 0.7607, 0.4459], ["Si", "2i", 0.4762, 0.7462, 0.9544], ["O", "2i", 0.0066, 0.0651, 0.331], ["O", "2i", 0.0088, 0.7002, 0.8982], ["O", "2i", 0.026, 0.12, 0.8703], ["O", "2i", 0.0664, 0.3778, 0.3531], ["O", "2i", 0.089, 0.2071, 0.5901], ["O", "2i", 0.1337, 0.5592, 0.1377], ["O", "2i", 0.1828, 0.4658, 0.7539], ["O", "2i", 0.2282, 0.6983, 0.5108], ["O", "2i", 0.2924, 0.8255, 0.0217], ["O", "2i", 0.295, 0.0102, 0.7122], ["O", "2i", 0.3725, 0.9148, 0.3596], ["O", "2i", 0.3955, 0.2802, 0.9289], ["O", "2i", 0.4329, 0.1314, 0.1536], ["O", "2i", 0.4455, 0.5958, 0.8723], ["O", "2i", 0.4748, 0.2154, 0.4325], ["O", "2i", 0.4974, 0.3887, 0.6414]], "relaxed_in": "r²SCAN", "starting_structure": "a calculated one from the Materials Project"}, "values": {"host_band_gap_eV": 6.72, "stable_charges": null, "transition_levels": [{"charges": "0/-1", "above_valence_band_eV": 1.41, "below_conduction_band_eV": 5.32}], "formation_energy_with_fermi_level_at_valence_band_top_eV": {"+1": null, "0": 2.82, "-1": 4.23}, "formation_energy_with_fermi_level_in_mid_gap_eV": 0.86, "growth_for_these_energies": {"favours_the_defect": "most", "chemical_potentials_from_elements_at_0_K_eV": {"Al": -6.64, "Si": -6.86}, "in_equilibrium_with": ["O₂ gas at 1000 K and 1 bar", "solid SiO₂ from the Materials Project", "solid Al₂SiO₅ from the Materials Project"]}, "opposite_growth": {"chemical_potentials_from_elements_at_0_K_eV": {"Al": -1.5, "Si": 0.0}, "in_equilibrium_with": ["elemental Si", "solid SiO₂ from the Materials Project", "solid Al₂SiO₅ from the Materials Project"], "adds_to_formation_energy_eV": 1.72}, "unpaired_electrons": {"0": 1, "-1": 0}, "capture_of_a_carrier": {"charge_before": 0, "captures": "electron", "zero_phonon_line_eV": 5.32, "relaxation_energy_eV": null, "mean_phonon_energy_meV": null, "huang_rhys_factor": null, "classical_barrier_to_nonradiative_capture_eV": null, "emission_peak_if_radiative_eV": null, "emission_width_at_300_K_eV": null}}, "ground_state": {"method": "r²SCAN", "program": "our DFT code", "energy_above_hull_meV_per_atom": 4, "magnetic_order": "none"}, "notes_on_the_results": {"notes": ["Charges from +1 to −1 were calculated, in a supercell of 104 atoms whose images lie 11.4 Å apart. There, at one mean-value k-point, away from Γ, VASP relaxed 14 defect structures with PBEsol, and then, with r²SCAN, the best at each charge that the defect held. A relaxation stops, often at its first step in the second functional, once it is predicted to gain under 4 meV more in the first or 8 meV in the second, and that gain is counted. One that runs out of steps may have up to 50 meV left. The size correction (after Kumagai and Oba) uses a static permittivity of 5.5 to 10.2 by axis. Of three sites it is on the one that is lowest at a charge of −1, by 0.05 and 0.23 eV in PBEsol. Its other charges were started only there, and on another site its levels may differ. Of the four sites that Si has, only three were calculated.", "Aligned by the mean electrostatic potential, HSE06's valence-band top lies 0.84 eV below r²SCAN's, and its conduction-band bottom 0.27 eV above r²SCAN's, whose gap is 5.61 eV with the supercell's settings. Unless it is said below, a deep level stays put while those edges move, so its depth changes by that edge's shift.", "The formation energies and levels are from single points in our DFT code with r²SCAN, at the same k-point, on the structures that VASP relaxed: the perfect cell's and the defect's at charges of +1, 0 and −1. The elements' energies are our DFT code's too, as the chemical potentials are. The structures, the spins, the orbitals that decide which states count and the relaxation that follows a capture are VASP's. So are r²SCAN's own gap and band edges above.", "It isn't known whether the defect can turn positive.", "At a charge of −1, it has 4 O at 1.73 to 1.78 Å, where Si had 4 O at 1.59 to 1.64 Å. At a charge of 0, with one unpaired electron and 73% of the atoms' spin on two O, it has 4 O at 1.71 to 1.76 Å, where Si had 4 O at 1.59 to 1.64 Å.", "At a charge of +1 it or the atoms near it can rearrange, but the best such structure that was found didn't come out stable: it has 5 O at 1.71 to 1.98 Å, where Si had 4 O at 1.59 to 1.64 Å, and lies 0.7 Å off the site, and one O atom has moved 1.4 Å off its site, and two O have formed a bond of 1.51 Å.", "These energies put the crystal 4 meV per atom above its competing phases of other formulas, which is within the functional's error, so it is taken as level with them, which narrows the chemical potentials' range or fixes them.", "At a charge of 0 the defect can capture an electron from the conduction-band bottom, which frees 5.32 eV. The energy that the atoms then give to phonons is too sensitive to the small forces that were left on the initial structure, so it isn't given, and nor is what follows from it. Any error in HSE06's gap passes into these energies.", "O₂ is taken as no richer than at 1000 K and 1 bar, and all else is at 0 K. With the Fermi level less than 2.50 eV below the conduction-band bottom its energy is below zero, so it would form until it had pushed the Fermi level back.", "Only the nearest neighbours are listed, so longer bonds may be left out. HSE06 often makes so wide a gap too narrow, by a few tenths of an eV or, in the widest, by over 2 eV, so levels may lie further from one edge or both than is given, and one just inside the true gap may be missed. The edges' error also passes into the formation energies of charged states, and of those with a shallow or localised carrier.", "Another form of this crystal is 4 meV per atom lower, so this one may be unstable to a distortion that this supercell can't hold.", "With two or more holes, this defect may have a lower structure than the search found, since two O atoms can then bond, and not every pair was tried. So the values that this is likeliest to change aren't given, and the others are for the structures that were found."]}, "run_times": {"this_property": ["Our DFT code, r²SCAN single point (52 atoms, 16 k-points): 9 s on 16 vCPUs (AMD EPYC).", "Our DFT code, HSE06 single point (52 atoms, 12 k-points): 2.5 min on 32 vCPUs (AMD EPYC).", "Our DFT code, r²SCAN single point with band energies (52 atoms, 36 k-points, bands at 4 k-points): 17 s on 16 vCPUs (AMD EPYC).", "Our DFT code, r²SCAN DFPT Γ-point phonons, permittivity and Born charges with their ground state (52 atoms, 16 k-points, further k-points of its own for the field's response): 9 s on one H100 GPU.", "pydefect, finite-size charge corrections, 16 runs: 2 to 4 s each on 4 vCPUs, summing to 40 s.", "Our DFT code, r²SCAN single point, 4 runs (104 atoms, 1 k-point): from 20 s to 54 s (spin-polarised) on 4 vCPUs (Intel Xeon), summing to 2.7 min.", "Its runs, timed or not, include those on the perfect crystal, and any on an element, but not those behind its hull of competing phases."]}}